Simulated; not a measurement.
{"formula": "Ag4(SO4)Te", "space_group": "P2_13", "property": "Bader charges", "method": {"name": "r²SCAN, with Bader's analysis of the density", "program": "our DFT code", "known_error": "In our tests on over 100 crystals, our DFT code's and VASP's mean charges of an element differed by 0.01 e in the median, and by about 0.3 e at most, in perchlorates, where our DFT code's match a calculation with all the electrons."}, "notes": ["Sites are numbered by element in the order of the structure's list, and are given only where an element's atoms differ by 0.05 e or more.", "A Bader charge is not an oxidation state: in a salt it's usually smaller, and in an alloy it also counts how the atoms share the space.", "Our own script averages the atoms' charges, and gives any maximum of the density on a bond between two like atoms of a non-metal or metalloid to those atoms.", "The values leave out spin–orbit coupling.", "The remaining notes are on the crystal's structure and ground state.", "r²SCAN puts Cu's and Ag's filled d levels too high, so such a compound's gap is typically 0.8 to 1.5 eV too narrow, and can close."], "caution": "The crystal's structure or ground state is in some doubt; see the notes after the results.", "values": {"mean_charges_e": {"Ag": 0.43, "Te": -0.16, "S": 4.03, "O": -1.4}, "charges_of_unlike_sites_e": {"Ag1": 0.57, "Ag2": 0.39}, "mean_basin_volumes_Å3": {"Ag": 19.0, "Te": 29.8, "S": 3.6, "O": 14.4}}, "structure": {"cell": {"a": 8.742}, "sites": [["Ag", "4a", -0.009, -0.009, -0.009], ["Ag", "12b", 0.0256, 0.0979, 0.2921], ["Te", "4a", 0.6789, 0.6789, 0.6789], ["S", "4a", 0.3735, 0.3735, 0.3735], ["O", "4a", 0.2767, 0.2767, 0.2767], ["O", "12b", 0.0397, 0.5129, 0.7797]], "relaxed_in": "r²SCAN", "starting_structure": "a calculated one from the Materials Project"}, "ground_state": {"method": "r²SCAN", "program": "our DFT code", "energy_above_hull_meV_per_atom": 0, "magnetic_order": "none"}, "notes_on_the_results": {"notes": ["The remaining notes are on the crystal's structure and ground state.", "The crystal's relaxation moved far from the starting structure."]}, "run_times": {"this_property": ["Our DFT code, r²SCAN single point with Bader charges (40 atoms, 54 k-points): 69 s on 4 vCPUs (AMD EPYC)."]}}